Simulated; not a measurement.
{"material": "amorphous SiO₂/largely crystalline HfO₂ with an oxide layer of 75% Ta and 25% Pr", "family": "dipole layers between amorphous silica and largely crystalline hafnia", "design": {"dopant": "Pr", "codopant": "Ta", "share": 75}, "added_cations_1e14_per_cm2": {"Pr": 1.81, "Ta": 5.44}, "method": "Learned potentials made this structure. NEP89 quenched the two films, and PET-MAD relaxed them, and then, with every mass set to 25 u, melted the middle of the stack at 5000 K, held it at 3200 K for 4.5 ps, cooled it to 1400 K in 9 ps and then to 100 K, and relaxed it. r²SCAN in our DFT code at 500 eV (PAW, Γ point, dipole correction) then relaxed it for up to 12 steps, towards 0.12 eV/Å. Atoms tagged 0 stayed where the potentials put them, and those tagged 2 moved as one body. The undoped stacks' and crystalline oxides' values were calculated beforehand in our DFT code, with the same PAW files. A threshold shift is the vacuum step of a blank, which is the same stack with a layer of HfO₂, less this stack's. The learned potential is poor for open 4f shells, so it melted La in place of Pr, and only the DFT relaxation tells the two apart. There Pr is trivalent, with its 4f electrons held in the core, so their levels are left out of the gap.", "check_against_measurements": "This method missed its check: for six elements, differences between mean shifts were 0.32 V off, where 0.25 was allowed and predicting no change gives 0.44. That supports a large change's direction, and not its size. The other quantities are unchecked. No measured shift was compared for Pr.", "limits": "There is no silicon channel, gate metal or fixed charge, and the layer was put at the interface by hand. The potentials have no explicit long-range electrostatics. PET-MAD's energies favour large dipoles more than r²SCAN's do, so it probably exaggerates differences between layers. The slab's free faces can set its gap. The melt's height is fixed by an assumed volume for each oxide, which the added thickness mostly repeats.", "note": "This is one small glass. Its step scatters from glass to glass by 0.6 to 1.2 V, depending on the layer, so only the mean of many is a prediction. A state's shares are as our DFT code divides it among the atoms, and another division would give other shares.", "caution": "Some of these results are doubtful; see the notes after them.", "zero_of_the_shifts": "The blank only adds HfO₂ to HfO₂, which should shift nothing, yet its vacuum step lies 0.26 ± 0.05 V from that of the stack with no layer, for an unknown cause. So the zero of these shifts is unsure by about that much, and those from the blank were mostly more negative than the measured ones. This layer's mean shift is negative from the blank and positive from the stack with no layer, so the calculation doesn't show which way it moves a threshold.", "threshold_shift_of_all_cells_V": {"mean": -0.26, "standard_error": 0.074, "cells": 127, "mean_from_the_stack_with_no_layer": 0.009}, "r2SCAN": {"vacuum_step_hafnia_less_silica_eV": -1.921, "slab_gap_eV": 4.085, "highest_filled_state_shares": {"Si": 0.03, "O": 0.96, "Hf": 0.0, "Ta": 0.01, "Pr": 0.0}, "lowest_empty_state_shares": {"Si": 0.0, "O": 0.34, "Hf": 0.1, "Ta": 0.54, "Pr": 0.02}, "threshold_shift_V": 0.143, "largest_force_left_eV_per_angstrom": 0.082, "dopants": {"Pr": {"effective_coordination_number": 5.0, "oxygen_bond_angstrom": 2.421, "share_of_its_oxygens_on_Si": 0.27, "share_of_its_oxygens_on_Hf": 0.55}, "Ta": {"effective_coordination_number": 5.06, "oxygen_bond_angstrom": 1.943, "share_of_its_oxygens_on_Si": 0.28, "share_of_its_oxygens_on_Hf": 0.55}}, "Si_O_Si_bridges": 43, "oxygens_on_one_Si": 10, "O_O_bonds": 0}, "structure_from_the_learned_potentials": {"cell_angstrom": [10.5, 10.5, 30.0], "elements": "Si O O Si O O O O O O O O O O Si O O O O Si O Si O Si O O O Si O O Si O Si Si O O O O O Si O O Si Si Si Si Si O O O O O O Si Si O O O Si Si Si Si O O O O O O Si Si O O O O O Hf O O Hf Hf O O O Hf Hf O Hf O Hf O O Hf O O O O O O O O O O Hf Hf O Hf O Hf Hf Hf O O Hf O O O O O O O O Hf O O O O O O Hf O O Hf O Hf Hf O Hf O Hf Hf Hf O O O O O O O Ta O Ta Pr Ta O O Pr Ta O Ta O O O Ta O O O O O O O", "tags": "01100000110010110111111101010010011001101110101111100110110000110000011012222112121222122211122222122121112111112111221112112121122211112221212211111111111111111111111111", "positions_angstrom": [[5.218, 5.362, 8.118], [0.549, 4.324, 9.673], [8.413, 3.86, 9.615], [4.324, 3.213, 6.229], [1.137, 1.319, 6.045], [6.629, 0.207, 6.247], [0.399, 10.289, 8.199], [4.559, 6.758, 7.559], [3.905, 6.408, 11.08], [4.81, 10.036, 12.841], [2.836, 3.386, 5.587], [2.194, 7.564, 6.775], [0.856, 8.164, 10.033], [7.838, 1.337, 8.365], [0.946, 2.812, 9.297], [9.574, 6.254, 10.278], [4.456, 1.588, 6.358], [9.087, 9.456, 9.891], [6.032, 5.747, 12.478], [0.865, 1.27, 12.077], [5.723, 5.529, 9.632], [4.397, 9.853, 9.549], [3.52, 0.22, 10.605], [5.156, 2.664, 12.346], [0.028, 6.51, 5.626], [10.2, 0.158, 11.977], [10.154, 7.907, 7.78], [0.275, 7.045, 11.105], [5.563, 3.87, 5.353], [4.366, 4.037, 7.652], [3.113, 3.676, 16.24], [4.326, 9.26, 6.406], [7.028, 4.199, 6.055], [9.599, 4.97, 9.281], [10.297, 7.884, 12.379], [3.38, 8.829, 8.771], [7.637, 2.713, 6.263], [5.659, 9.384, 10.486], [5.789, 3.289, 13.711], [1.472, 2.885, 6.324], [1.434, 6.023, 11.643], [7.603, 9.9, 12.112], [6.066, 10.278, 11.785], [0.607, 7.782, 6.457], [2.835, 6.562, 12.294], [0.201, 0.11, 6.578], [8.835, 10.424, 11.172], [4.837, 3.804, 11.26], [3.748, 1.924, 12.712], [4.366, 4.524, 15.641], [6.944, 8.085, 17.436], [1.792, 2.91, 7.915], [9.182, 0.542, 6.266], [5.164, 5.397, 11.133], [8.63, 2.257, 9.398], [9.522, 5.233, 7.676], [6.032, 1.431, 11.697], [1.328, 2.006, 10.687], [10.381, 8.952, 9.012], [7.81, 1.194, 6.763], [5.103, 0.162, 6.799], [3.623, 8.076, 7.346], [10.1, 2.127, 8.763], [8.488, 1.469, 10.784], [5.194, 0.178, 8.407], [0.514, 9.245, 5.742], [6.644, 5.122, 7.35], [0.252, 3.848, 5.85], [9.777, 5.136, 6.089], [3.526, 0.386, 12.232], [3.554, 5.726, 13.505], [8.309, 4.967, 5.367], [3.527, 9.857, 20.909], [5.392, 8.459, 22.822], [5.393, 5.74, 22.638], [1.895, 6.995, 24.22], [1.894, 5.741, 22.638], [1.998, 9.654, 15.146], [8.7, 5.868, 20.47], [5.39, 1.739, 24.211], [7.152, 9.878, 21.031], [3.64, 0.446, 24.576], [5.438, 9.652, 19.094], [7.141, 9.577, 23.108], [0.142, 4.332, 23.126], [1.889, 3.214, 22.829], [3.472, 8.597, 19.177], [7.138, 2.887, 24.645], [8.888, 1.74, 24.214], [8.891, 3.218, 22.833], [10.355, 4.7, 20.772], [2.517, 0.357, 16.558], [7.043, 1.842, 20.583], [7.141, 8.141, 24.642], [1.885, 0.491, 22.625], [8.896, 5.746, 22.644], [8.888, 0.492, 22.625], [1.894, 8.462, 22.822], [2.119, 10.293, 18.624], [0.139, 2.886, 24.647], [5.39, 0.489, 22.624], [2.996, 4.314, 17.791], [3.641, 4.329, 23.118], [1.936, 0.843, 20.546], [9.247, 7.568, 19.533], [5.37, 5.803, 20.59], [3.643, 8.143, 24.641], [0.168, 3.407, 19.314], [7.031, 3.304, 19.07], [8.816, 8.732, 16.04], [6.957, 7.088, 20.524], [3.734, 4.429, 20.888], [5.392, 6.993, 24.221], [5.243, 2.093, 18.83], [4.117, 7.188, 20.28], [8.762, 10.096, 19.023], [7.138, 0.445, 24.581], [3.645, 5.698, 24.593], [1.688, 3.969, 15.551], [4.054, 8.051, 17.333], [8.032, 5.14, 18.635], [3.642, 9.578, 23.104], [8.944, 2.451, 19.096], [1.037, 7.051, 14.799], [7.142, 5.698, 24.598], [5.356, 4.587, 18.971], [8.892, 8.464, 22.83], [0.299, 9.855, 20.849], [8.865, 0.9, 20.551], [5.392, 3.214, 22.826], [0.15, 5.699, 24.601], [1.888, 1.739, 24.213], [0.864, 1.484, 16.29], [5.379, 0.629, 20.5], [7.302, 8.689, 19.355], [1.676, 7.615, 18.859], [0.143, 9.58, 23.106], [0.137, 0.445, 24.581], [8.894, 6.996, 24.226], [0.166, 8.892, 19.048], [7.141, 4.332, 23.123], [1.986, 2.5, 19.169], [3.639, 2.887, 24.642], [0.146, 8.142, 24.64], [10.363, 9.14, 17.14], [7.171, 4.509, 20.961], [9.131, 6.742, 16.406], [7.083, 9.817, 15.652], [3.804, 3.338, 19.337], [6.975, 5.343, 15.41], [5.344, 5.485, 14.29], [6.467, 1.678, 15.514], [0.977, 8.579, 13.848], [7.313, 3.235, 17.043], [1.979, 0.19, 12.658], [1.246, 6.148, 16.813], [10.455, 2.565, 15.05], [10.348, 4.601, 17.766], [8.39, 4.991, 16.622], [9.544, 4.227, 15.35], [2.557, 8.085, 12.745], [0.54, 2.334, 13.25], [5.489, 8.678, 16.235], [5.352, 7.375, 14.883], [9.761, 9.237, 14.47], [3.725, 1.867, 20.757], [4.575, 10.342, 16.096], [0.174, 1.864, 20.807], [8.837, 1.71, 15.061], [3.542, 2.123, 16.334]]}, "structure_after_r2SCAN": {"cell_angstrom": [10.5, 10.5, 30.0], "elements": "Si O O Si O O O O O O O O O O Si O O O O Si O Si O Si O O O Si O O Si O Si Si O O O O O Si O O Si Si Si Si Si O O O O O O Si Si O O O Si Si Si Si O O O O O O Si Si O O O O O Hf O O Hf Hf O O O Hf Hf O Hf O Hf O O Hf O O O O O O O O O O Hf Hf O Hf O Hf Hf Hf O O Hf O O O O O O O O Hf O O O O O O Hf O O Hf O Hf Hf O Hf O Hf Hf Hf O O O O O O O Ta O Ta Pr Ta O O Pr Ta O Ta O O O Ta O O O O O O O", "tags": "01100000110010110111111101010010011001101110101111100110110000110000011012222112121222122211122222122121112111112111221112112121122211112221212211111111111111111111111111", "positions_angstrom": [[5.218, 5.362, 8.118], [0.51, 4.309, 9.67], [8.38, 3.838, 9.611], [4.324, 3.213, 6.229], [1.137, 1.319, 6.045], [6.629, 0.207, 6.247], [0.399, 10.289, 8.199], [4.559, 6.758, 7.559], [3.783, 6.445, 11.042], [4.763, 10.103, 12.827], [2.836, 3.386, 5.587], [2.194, 7.564, 6.775], [0.825, 8.157, 10.048], [7.838, 1.337, 8.365], [0.924, 2.804, 9.284], [9.482, 6.249, 10.206], [4.456, 1.588, 6.358], [9.055, 9.438, 9.857], [5.865, 5.768, 12.489], [0.79, 1.225, 12.054], [5.687, 5.578, 9.638], [4.38, 9.862, 9.536], [3.493, 0.248, 10.569], [5.087, 2.708, 12.278], [0.028, 6.51, 5.626], [10.191, 0.034, 11.964], [10.154, 7.907, 7.78], [0.163, 7.015, 11.045], [5.563, 3.87, 5.353], [4.366, 4.037, 7.652], [2.766, 3.622, 16.106], [4.326, 9.26, 6.406], [7.028, 4.199, 6.055], [9.56, 4.941, 9.262], [10.092, 7.806, 12.304], [3.38, 8.829, 8.771], [7.637, 2.713, 6.263], [5.615, 9.389, 10.496], [5.648, 3.317, 13.681], [1.472, 2.885, 6.324], [1.302, 5.986, 11.579], [7.554, 9.914, 12.086], [6.026, 10.319, 11.766], [0.607, 7.782, 6.457], [2.677, 6.552, 12.237], [0.201, 0.11, 6.578], [8.808, 10.385, 11.153], [4.756, 3.84, 11.194], [3.689, 1.971, 12.645], [4.055, 4.456, 15.574], [6.517, 7.971, 17.356], [1.792, 2.91, 7.915], [9.182, 0.542, 6.266], [5.054, 5.445, 11.108], [8.629, 2.244, 9.396], [9.522, 5.233, 7.676], [6.0, 1.476, 11.667], [1.262, 1.975, 10.675], [10.381, 8.952, 9.012], [7.81, 1.194, 6.763], [5.103, 0.162, 6.799], [3.623, 8.076, 7.346], [10.083, 2.136, 8.722], [8.534, 1.452, 10.788], [5.194, 0.178, 8.407], [0.514, 9.245, 5.742], [6.644, 5.122, 7.35], [0.252, 3.848, 5.85], [9.777, 5.136, 6.089], [3.472, 0.43, 12.189], [3.34, 5.636, 13.41], [8.309, 4.967, 5.367], [3.019, 9.709, 20.82], [4.856, 8.317, 22.733], [4.857, 5.598, 22.549], [1.359, 6.853, 24.13], [1.358, 5.599, 22.549], [1.566, 9.675, 15.097], [8.185, 5.746, 20.407], [4.854, 1.597, 24.122], [6.615, 9.747, 20.953], [3.104, 0.304, 24.487], [4.942, 9.52, 18.997], [6.605, 9.435, 23.019], [-0.394, 4.19, 23.036], [1.353, 3.072, 22.74], [2.974, 8.461, 19.047], [6.603, 2.745, 24.556], [8.353, 1.598, 24.125], [8.356, 3.076, 22.744], [9.831, 4.558, 20.703], [2.11, 0.344, 16.504], [6.517, 1.72, 20.497], [6.605, 7.999, 24.553], [1.349, 0.349, 22.536], [8.36, 5.604, 22.555], [8.353, 0.35, 22.536], [1.358, 8.32, 22.732], [1.674, 10.191, 18.534], [-0.396, 2.744, 24.558], [4.854, 0.347, 22.535], [2.559, 4.203, 17.675], [3.106, 4.187, 23.029], [1.441, 0.702, 20.455], [8.758, 7.446, 19.487], [4.843, 5.684, 20.506], [3.107, 8.001, 24.551], [-0.34, 3.247, 19.265], [6.533, 3.182, 18.976], [8.408, 8.598, 15.924], [6.434, 6.953, 20.424], [3.221, 4.296, 20.801], [4.857, 6.851, 24.132], [4.736, 1.965, 18.738], [3.564, 7.04, 20.169], [8.242, 9.972, 18.982], [6.603, 0.303, 24.492], [3.109, 5.556, 24.504], [1.35, 3.949, 15.412], [3.639, 7.898, 17.246], [7.589, 5.003, 18.586], [3.107, 9.436, 23.015], [8.436, 2.309, 19.038], [0.798, 6.984, 14.772], [6.607, 5.556, 24.509], [4.868, 4.468, 18.893], [8.357, 8.322, 22.741], [-0.19, 9.701, 20.745], [8.339, 0.777, 20.476], [4.856, 3.072, 22.737], [-0.386, 5.557, 24.512], [1.353, 1.597, 24.123], [0.47, 1.504, 16.269], [4.864, 0.494, 20.406], [6.806, 8.559, 19.277], [1.164, 7.509, 18.659], [-0.392, 9.438, 23.017], [-0.399, 0.303, 24.492], [8.359, 6.854, 24.137], [-0.355, 8.775, 18.938], [6.606, 4.19, 23.034], [1.492, 2.382, 19.079], [3.104, 2.745, 24.553], [-0.389, 8.0, 24.551], [9.805, 9.237, 17.077], [6.648, 4.382, 20.878], [8.861, 6.638, 16.46], [6.697, 9.731, 15.594], [3.313, 3.213, 19.247], [6.655, 5.385, 15.432], [5.086, 5.428, 14.249], [6.137, 1.569, 15.4], [0.691, 8.484, 13.807], [6.906, 3.129, 16.96], [1.953, 0.23, 12.652], [0.839, 5.957, 16.756], [10.1, 2.505, 14.951], [9.896, 4.406, 17.694], [8.045, 4.889, 16.6], [9.153, 4.15, 15.264], [2.34, 8.045, 12.755], [0.321, 2.263, 13.202], [5.07, 8.605, 16.179], [4.993, 7.328, 14.816], [9.412, 9.035, 14.387], [3.219, 1.733, 20.675], [4.169, 10.274, 16.07], [-0.327, 1.712, 20.735], [8.496, 1.632, 14.89], [3.168, 2.066, 16.181]]}, "notes_on_the_results": {"known_limit": "Where our DFT code holds a lanthanide's 4f shell in the core, it uses pslibrary's PAW files with an added f projector. That projector was set by agreement with VASP, so a repeat in VASP isn't wholly independent. "}, "run_times": ["melt and quench of 2 cells with the learned potential PET-MAD, 64 runs (170 atoms): 3,091 to 5,997 s each on 4 vCPUs (AMD EPYC, Intel Xeon).", "r²SCAN relaxation in our DFT code, 128 runs (170 atoms): 136 to 836 s each on 16 vCPUs (AMD EPYC, Intel Xeon).", "HSE06 single point in our DFT code, 4 runs (170 atoms): 491 to 578 s each on 16 vCPUs (AMD EPYC)."]}